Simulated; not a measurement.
{"formula": "Sc3WO7", "space_group": "C222_1", "property": "band gap and magnetic moments under pressure", "method": {"name": "r²SCAN+U (U = 3 eV on W), from cells of slightly less and more volume with the shape and atoms relaxed, at 0 K", "program": "dft", "known_error": "In our tests of r²SCAN on nine mostly stiff crystals without moments, the gap's dE/d ln V was on average 1.0 eV from the measured one and its dE/dP 7 meV per GPa, though a soft crystal's error per GPa can be many times that, and those tests say nothing of a magnet's slopes."}, "notes": ["The slopes leave out spin–orbit coupling, which can change them.", "The remaining notes are on the crystal's structure and ground state.", "The gap in r²SCAN+U may be too narrow, but a U on Mo or W can also open a gap in a crystal that is really a metal.", "The magnetic orders were compared without spin–orbit coupling, which is strong on W, and can change which is lowest.", "r²SCAN+U can choose the wrong magnetic order, or give one to a crystal that really has none.", "A U can give moments to a compound with one d electron that really has none, as it does the metal SrVO₃, and VO₂, whose ions really pair."], "caution": "Some of these results are doubtful; see the notes after them.", "values": {"gap_slope_with_pressure_meV_per_GPa": 8.5, "gap_slope_with_log_volume_eV": -1.41, "least_direct_gap_slope_with_log_volume_eV": -1.67, "log_moment_slope_with_log_volume": 0.18, "hydrostatic_bulk_modulus_GPa": 167}, "structure": {"cell": {"a": 7.186, "b": 9.994, "c": 7.003}, "sites": [["Sc", "4a", 0.0388, 0, 0], ["Sc", "8c", 0.2306, 0.2637, 0.7556], ["W", "4a", 0.5041, 0, 0], ["O", "4b", 0, 0.1309, 0.25], ["O", "4b", 0, 0.5895, 0.25], ["O", "4b", 0, 0.8606, 0.25], ["O", "8c", 0.1915, 0.3689, 0.0398], ["O", "8c", 0.2111, 0.3769, 0.4696]], "relaxed_in": "r²SCAN+U (U = 3 eV on W)", "starting_structure": "a calculated one from the Alexandria database"}, "ground_state": {"method": "r²SCAN+U", "program": "dft", "energy_above_hull_meV_per_atom": 76, "band_gap_eV": 1.74, "band_gap_with_spin_orbit_eV": 1.72, "magnetic_order": "antiferromagnetic", "kind_of_order_is_decided_in_this_method": false}, "notes_on_the_results": {"notes": ["With 2% less and more volume (steps of 0.02 in ln V), and the shape and atoms relaxed, in the same magnetic order, the pressure changes by +3.46 and −3.20 GPa, which is a bulk modulus of 167 GPa. Each 1% of volume changes a by 0.49%, b by 0.29% and c by 0.22%.", "The r²SCAN+U gap changes by +29 meV when squeezed and by −27 meV when stretched, so dE/d ln V is −1.41 eV and dE/dP is 8.5 meV per GPa.", "The least direct gap changes by +33 meV when squeezed and by −34 meV when stretched, so its dE/d ln V is −1.67 eV and its dE/dP is 10.0 meV per GPa.", "The integral of the spin density's size, which is 0.09 μB per atom, changes by −0.38% when squeezed and by +0.36% when stretched, so d ln m/d ln V is 0.18.", "Its elastic constants didn't settle whether the structure is mechanically stable, and these results are for it with its symmetry kept.", "The remaining notes are on the crystal's structure and ground state.", "The lowest calculated mixture of competing phases rests on the fitted energy of W, with which that metal's compounds are usually off by 0.1 eV for each of its atoms, and seldom by over 0.3. Alloys and other metal-rich compounds of W are left out in r²SCAN+U, and one of them might lower the mixture.", "In its magnetic order, a distortion shifts atoms by up to 0.01 Å, which is averaged out in the structure that is given.", "A U works against bonds between atoms of Mo or W, and favours moments in their place: in our tests with r²SCAN, it removed the pairs of MoO₂'s measured structure, and took the real La₂Mo₂O₇ from 9 to 67 meV per atom above the hull. Here such atoms have moments and lie near enough to bond, so those moments, the structure and any gap may be false, and the crystal may seem more stable than it is."]}, "run_times": {"this_property": ["r²SCAN+U relaxation in a fixed cell, 7 runs (44 atoms, 105 k-points, spin-polarised): from 2.7 min (3 steps) to 7.3 min (7 steps) on 16 vCPUs (AMD EPYC), summing to 36 min.", "r²SCAN+U single point with band energies, 3 runs (44 atoms, 105 k-points, spin-polarised): from 85 s (bands at 27 k-points) to 2.9 min (bands at 51 k-points) on 16 vCPUs (AMD EPYC), summing to 5.9 min.", "Together these used 11 vCPU-hours."]}}